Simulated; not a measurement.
{"formula": "BaCu3Te3", "space_group": "P6_3/m", "property": "optical response and colour of a metal", "method": {"name": "r²SCAN+rVV10", "program": "dft", "known_error": "In our tests on 21 metals, its reflectance near 633 nm missed the measured one by 4 percentage points in the median, but by 19 to 28 in copper, TiN and AuAl₂, and in an earlier test by 38 in VN."}, "notes": ["The spectrum is that of independent particles, without local fields or spin–orbit coupling. The free electrons' damping isn't calculated, but taken as 0.1 eV. The transitions between bands are smeared by 0.1 eV, and their lifetimes, which would smooth peaks and dips, are left out.", "A reflectance is a flat surface's at normal incidence, and the colour is that of its mirror reflection in daylight. They and ε are means over polarisations. The film is free-standing and has that mean ε, and the sunlight is AM1.5G. The sphere is far smaller than the wavelength, and a value for a range is a mean over photon energy.", "r²SCAN+rVV10 puts the filled d bands of Cu too high, so any transitions from them begin too low, in a true metal by some tenths of an eV.", "The lowest plasmon is taken as the first energy at which ε₁ rises through zero with an ε₂ under 2, or under 5 if that zero is sharp. The strongest peak of energy loss can lie far higher."], "structure": {"cell": {"a": 9.962, "c": 4.497}, "sites": [["Ba", "2c", "1/3", "2/3", 0.25], ["Cu", "6h", 0.4191, 0.0558, 0.25], ["Te", "6h", 0.3834, 0.2986, 0.25]], "relaxed_in": "r²SCAN+rVV10", "starting_structure": "a calculated one from the Alexandria database"}, "values": {"unscreened_plasma_energy_of_free_electrons_eV": 2.01, "least_unscreened_plasma_energy_over_polarisations_eV": 1.68, "polarisation_of_plasmon_and_onset": "along c", "lowest_plasmon_eV": 1.18, "interband_onset_eV": null, "width_of_clear_window_above_plasmon_eV": 0.0, "reflectance_percent": {"450 nm": 31, "550 nm": 24, "633 nm": 19, "650 nm": 17}, "permittivity_at_633_nm": {"ε1": 6.3, "ε2": 1.0}, "interband_ε2": {"0.5 eV": 14, "0.75 eV": 12, "1 eV": 5.5, "1.25 eV": 3.2, "1.5 eV": 2.4, "2 eV": 1.0, "3 eV": 6.1, "5 eV": 6.8}, "colour_CIELAB": {"L*": 56, "a*": -4, "b*": -10, "C*": 11}, "sunlight_absorbed_by_an_opaque_piece_percent": 72, "daylight_through_a_10_nm_film_percent": 74, "width_of_hyperbolic_range_eV": 0.0, "absorption_of_a_small_sphere_in_water_um2_per_um3": {"400 to 700 nm": 4.5, "700 to 1350 nm": 12}, "mean_interband_ε2_from_800_to_2500_nm": 7.0}, "ground_state": {"method": "r²SCAN+rVV10", "program": "dft", "energy_above_hull_meV_per_atom": 72, "magnetic_order": "none"}, "notes_on_the_results": {"notes": ["The free electrons' plasma energy is 2.01 eV (1.7 across c and 2.6 along c). The plasmon is given for light polarised along c, where the crystal conducts best. With the transitions between bands, the lowest plasmon lies at 1.18 eV, where that polarisation's ε₁ rises through zero and ε₂, with the free electrons' part, is 1.8. By axis, the lowest plasmons are: none under 8 eV (a zero at 1.11 eV is too damped) across c and 1.18 eV along c.", "Up to 8 eV, the mean ε₂ of the transitions between bands has local peaks of 13 at 3.4 eV and 7.4 at 6.4 eV. For light polarised along c, the ε₂ of the transitions between bands is already over 1 at 0.3 eV, the lowest energy that is looked at, so no onset is given. It is over 1 at the plasmon, so no clear window, in which it would stay under 1, opens there.", "At 633 nm, depending on the polarisation, it reflects 18% across c and 21% along c, a contrast of 3 points.", "Between 0.5 and 5 eV, a small sphere of it in water absorbs with its most prominent peak at 1.05 eV, where its cross-section for each volume is 23 μm² per μm³ and ε is −2.9 + 2.7i for the polarisation that absorbs most. By 5 eV that cross-section has risen further, to 55. The sphere's plasmon needs ε₁ near −3.5 and a small ε₂.", "From 4.71 eV to 4.81 eV, ε₁ is negative for one polarisation and positive for another, and that is the widest of several such stretches. But to count as hyperbolic it has to be larger in size than ε₂ in both, and no such range is 0.05 eV wide. Within that stretch it comes nearest at 4.76 eV, where ε is 0.67 + 7.7i across c and −0.06 + 7.9i along c."]}, "run_times": {"this_property": ["r²SCAN+rVV10 single point with independent-particle optics (14 atoms, 250 k-points, 232 bands, k·p interpolation between the k-points): 55 s on 16 vCPUs (AMD EPYC)."]}}